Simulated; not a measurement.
{"material": "amorphous Al₀.₅Ho₀.₅O₀.₉₁N₀.₃₉ on GaN", "family": "amorphous insulators on GaN and silicon carbide", "design": {"channel": "GaN", "host": "Al", "guest": "Ho", "share": 0.5, "nitrogen": 0.3}, "what": "one cell of amorphous Al₀.₅Ho₀.₅O₀.₉₁N₀.₃₉", "formula": "Al25Ho25N20O45", "method": "Quenched from the melt with the learned potential PET-MAD, which also gave the vibrations, and relaxed with its cell in r²SCAN (our DFT code). The gap with vibrations is from one snapshot, so its difference from the gap at rest is noisy. A gap is at Γ. It passes over one filled level for every 20 anions, and up to as many empty ones that are spread over fewer than ten atoms. The optical permittivity is from r²SCAN in VASP.", "check_against_measurements": {"summary": "Barriers for holes were compared with 18 photoemission values from three groups, mostly of simple oxides on GaN. A change of insulator within one group's values was 0.63 eV off, against 1.03 eV for predicting no change, but among the metal oxides alone it was hardly better than predicting no change. Barriers for electrons failed the same check (1.6 eV off, no better than no change), and oxynitrides, the interface's own dipole and the other properties are unchecked.", "properties": {"barrier for holes": {"bar": "missed, with an error in a change of 0.63 eV, where 0.5 was allowed and predicting no change gives 1.03", "least_change_taken_as_resolved": "0.65 eV"}}, "failed": {"barrier for electrons": "an error in a change of 1.63 eV, against a bar of 0.50 and 1.60 for predicting no change"}}, "known_limit": "Against 12 measured cases on GaN and SiC, ten of this method's conduction edges were within about 0.8 eV, as often high as low. MgO's was about 3 eV too low, and that of an oxide of Al and Ti 1.5 eV too high. So a change in the barrier for electrons between insulators was no better than predicting none. Where our DFT code holds a lanthanide's 4f shell in the core, it uses pslibrary's PAW files with an added f projector. That projector was set by agreement with VASP, so a repeat in VASP isn't wholly independent.", "caveats": ["The learned potential treated Ho as Y. DFT has Ho with its 4f shell in the core, so the edges leave out any 4f levels.", "By our own rule, a cell is partly crystallised if its cations' strongest Bragg peak is over half a perfect crystal's. Glassy ones have 0.15 to 0.4 of it, and some lie between.", "The hybrid's gaps of these glasses can miss those of real films by about 2 eV either way. Silica's is 9.9 eV against a measured 8.9 (Afanas'ev and Stesmans, 2000), and MgO's barriers on GaN are 2.3 eV for holes and 0.1 for electrons, against a measured 1.2 and 2.8 (Supardan and colleagues, 2019)."], "quench_ps": 13.8, "partly_crystallised": false, "density_g_cm3": 6.083, "optical_permittivity_zz": 3.861, "gap_ev": {"r2scan": 3.036, "hse06": 3.854, "dielectric_dependent_pbe0": 4.65, "dielectric_dependent_pbe0_with_vibrations": 4.553}, "cations": {"Al": {"anions_around": 4.0, "median_bond_angstrom": 1.825}, "Ho": {"anions_around": 6.2, "median_bond_angstrom": 2.333}}, "largest_force_left_ev_angstrom": 0.015, "structure_from_learned_potential": {"lattice_angstrom": [[11.723, 0.0, 0.0], [0.0, 11.723, 0.0], [0.0, 0.0, 11.723]], "sites_fractional": [["Ho", 0.6815, 0.7025, 0.704], ["Al", 0.5783, 0.7982, 0.2059], ["Al", 0.2085, 0.1337, 0.9239], ["Al", 0.3453, 0.0342, 0.5871], ["Al", 0.8654, 0.5939, 0.8843], ["O", 0.8985, 0.3192, 0.2013], ["O", 0.8589, 0.8303, 0.6474], ["N", 0.5602, 0.8557, 0.7229], ["Ho", 0.261, 0.4896, 0.2949], ["Ho", 0.3645, 0.2841, 0.7605], ["O", 0.5313, 0.3722, 0.8604], ["N", 0.6227, 0.481, 0.0913], ["Al", 0.1718, 0.7985, 0.2699], ["O", 0.6606, 0.988, 0.4192], ["O", 0.6673, 0.6642, 0.9183], ["O", 0.0778, 0.7671, 0.3827], ["O", 0.5961, 0.1625, 0.098], ["O", 0.4852, 0.9794, 0.9137], ["O", 0.2613, 0.7498, 0.0392], ["Al", 0.4123, 0.6854, 0.3865], ["O", 0.1036, 0.5023, 0.9774], ["Ho", 0.6912, 0.6103, 0.3743], ["Al", 0.5049, 0.5378, 0.1762], ["Al", 0.9122, 0.8438, 0.8987], ["Ho", 0.4216, 0.0738, 0.0584], ["Ho", 0.5786, 0.0972, 0.2921], ["Ho", 0.1876, 0.652, 0.8931], ["N", 0.9064, 0.6418, 0.4875], ["O", 0.971, 0.6169, 0.2287], ["Al", 0.6939, 0.6199, 0.0736], ["O", 0.9381, 0.966, 0.8192], ["Ho", 0.085, 0.9492, 0.4596], ["Al", 0.9122, 0.2026, 0.5878], ["O", 0.1603, 0.8487, 0.8741], ["O", 0.0794, 0.8671, 0.6354], ["N", 0.4934, 0.5511, 0.3362], ["N", 0.6865, 0.7328, 0.5138], ["Ho", 0.5622, 0.8728, 0.5106], ["N", 0.8068, 0.8873, 0.0035], ["Ho", 0.2485, 0.3844, 0.0154], ["O", 0.8313, 0.5919, 0.7325], ["Al", 0.1352, 0.1363, 0.6499], ["N", 0.2836, 0.4563, 0.8251], ["Al", 0.3496, 0.6777, 0.1322], ["Ho", 0.971, 0.4755, 0.109], ["N", 0.2175, 0.0935, 0.524], ["O", 0.1918, 0.6912, 0.7054], ["O", 0.4308, 0.1091, 0.695], ["N", 0.3593, 0.5134, 0.1085], ["Ho", 0.0789, 0.3938, 0.8033], ["Al", 0.3846, 0.9343, 0.3324], ["O", 0.9477, 0.3228, 0.4957], ["O", 0.09, 0.1214, 0.2619], ["O", 0.158, 0.0853, 0.7913], ["O", 0.3388, 0.2134, 0.942], ["O", 0.9715, 0.1139, 0.0807], ["Al", 0.7993, 0.0306, 0.4066], ["Ho", 0.2647, 0.1474, 0.3413], ["O", 0.7288, 0.444, 0.4488], ["O", 0.8891, 0.4408, 0.8979], ["N", 0.5045, 0.7009, 0.0945], ["O", 0.7869, 0.0958, 0.2676], ["O", 0.0962, 0.5036, 0.3761], ["N", 0.213, 0.0306, 0.0393], ["N", 0.4877, 0.8158, 0.3344], ["Ho", 0.003, 0.6825, 0.6659], ["Ho", 0.7681, 0.0614, 0.0867], ["O", 0.8051, 0.1549, 0.4915], ["Al", 0.82, 0.3299, 0.8185], ["Al", 0.0201, 0.2331, 0.1791], ["Al", 0.1968, 0.8483, 0.7304], ["N", 0.9751, 0.7069, 0.8668], ["O", 0.124, 0.3441, 0.161], ["O", 0.297, 0.4869, 0.4975], ["Ho", 0.8916, 0.766, 0.1487], ["O", 0.4259, 0.0046, 0.4645], ["O", 0.4165, 0.7123, 0.5511], ["Al", 0.1833, 0.8762, 0.0186], ["Ho", 0.966, 0.1387, 0.8774], ["Al", 0.834, 0.7833, 0.5022], ["Ho", 0.4865, 0.5662, 0.9179], ["O", 0.8443, 0.6072, 0.0385], ["N", 0.2857, 0.6876, 0.2781], ["O", 0.4741, 0.371, 0.6292], ["Ho", 0.1314, 0.3911, 0.5186], ["O", 0.3261, 0.3178, 0.3509], ["N", 0.3329, 0.909, 0.6889], ["N", 0.7136, 0.7126, 0.2072], ["O", 0.6031, 0.9344, 0.134], ["O", 0.7225, 0.3772, 0.7153], ["O", 0.1101, 0.2514, 0.9332], ["N", 0.4, 0.061, 0.2417], ["Al", 0.5817, 0.4184, 0.723], ["Al", 0.4624, 0.9775, 0.7673], ["Al", 0.0883, 0.024, 0.1407], ["Ho", 0.7896, 0.2916, 0.3594], ["N", 0.0794, 0.866, 0.148], ["O", 0.0462, 0.4946, 0.6472], ["O", 0.7865, 0.2253, 0.93], ["O", 0.1833, 0.283, 0.6726], ["N", 0.9959, 0.0743, 0.6], ["N", 0.9315, 0.2658, 0.7348], ["O", 0.8881, 0.9107, 0.4273], ["Al", 0.9527, 0.9464, 0.6732], ["Al", 0.0131, 0.6293, 0.3744], ["O", 0.5516, 0.5645, 0.7248], ["O", 0.386, 0.6901, 0.813], ["Al", 0.422, 0.7792, 0.6953], ["Ho", 0.6332, 0.3156, 0.0071], ["Ho", 0.4822, 0.3815, 0.4373], ["Ho", 0.6097, 0.8441, 0.962], ["Ho", 0.3394, 0.5567, 0.6614], ["Ho", 0.8541, 0.4689, 0.5851], ["O", 0.2331, 0.9241, 0.3374], ["O", 0.6011, 0.2661, 0.3528]]}, "structure_after_r2scan": {"lattice_angstrom": [[12.091, -0.172, -0.133], [-0.172, 11.686, 0.06], [-0.133, 0.06, 11.206]], "sites_fractional": [["Ho", 0.6641, 0.6857, 0.7157], ["Al", 0.5772, 0.7992, 0.2042], ["Al", 0.2039, 0.1332, 0.9205], ["Al", 0.3554, 0.0375, 0.5837], ["Al", 0.869, 0.5861, 0.8897], ["O", 0.9201, 0.3185, 0.2158], ["O", 0.8735, 0.845, 0.6762], ["N", 0.5579, 0.8469, 0.7331], ["Ho", 0.2611, 0.4866, 0.2996], ["Ho", 0.3549, 0.2702, 0.7618], ["O", 0.5181, 0.3545, 0.8633], ["N", 0.6059, 0.4812, 0.0923], ["Al", 0.1778, 0.7915, 0.268], ["O", 0.6707, 0.9829, 0.4254], ["O", 0.6545, 0.6608, 0.9201], ["O", 0.0846, 0.7717, 0.384], ["O", 0.5854, 0.1607, 0.0976], ["O", 0.4799, 0.9709, 0.9216], ["O", 0.2528, 0.7482, 0.0429], ["Al", 0.4173, 0.6872, 0.3871], ["O", 0.1062, 0.496, 0.9926], ["Ho", 0.6969, 0.6201, 0.3683], ["Al", 0.4995, 0.5473, 0.1789], ["Al", 0.8856, 0.8577, 0.8527], ["Ho", 0.4147, 0.0763, 0.0542], ["Ho", 0.5782, 0.0895, 0.2979], ["Ho", 0.2085, 0.6367, 0.8904], ["N", 0.9121, 0.6503, 0.5], ["O", 0.9418, 0.6378, 0.2307], ["Al", 0.6938, 0.6104, 0.0722], ["O", 0.9765, 0.9775, 0.8201], ["Ho", 0.094, 0.9625, 0.4377], ["Al", 0.9219, 0.2059, 0.5902], ["O", 0.1647, 0.8295, 0.8584], ["O", 0.088, 0.8697, 0.6224], ["N", 0.5042, 0.5605, 0.3439], ["N", 0.6955, 0.7333, 0.5227], ["Ho", 0.5696, 0.8699, 0.5152], ["N", 0.7907, 0.9129, 0.9638], ["Ho", 0.2481, 0.38, 0.0215], ["O", 0.8215, 0.602, 0.7378], ["Al", 0.1541, 0.1528, 0.6275], ["N", 0.2816, 0.4478, 0.8279], ["Al", 0.3475, 0.68, 0.1325], ["Ho", 0.9855, 0.4829, 0.1431], ["N", 0.2395, 0.1035, 0.5078], ["O", 0.1904, 0.6788, 0.6943], ["O", 0.4437, 0.1068, 0.6986], ["N", 0.3561, 0.5172, 0.104], ["Ho", 0.0669, 0.3828, 0.8092], ["Al", 0.3862, 0.9394, 0.3359], ["O", 0.9339, 0.3376, 0.4997], ["O", 0.0909, 0.1005, 0.2778], ["O", 0.2204, 0.1204, 0.7673], ["O", 0.3295, 0.2181, 0.9566], ["O", 0.9731, 0.1088, 0.0943], ["Al", 0.8042, 0.0303, 0.41], ["Ho", 0.2706, 0.1719, 0.3216], ["O", 0.7267, 0.4493, 0.4413], ["O", 0.8986, 0.437, 0.8846], ["N", 0.4944, 0.7047, 0.0946], ["O", 0.7854, 0.1004, 0.2677], ["O", 0.0797, 0.5134, 0.3381], ["N", 0.2044, 0.0227, 0.0333], ["N", 0.4885, 0.8216, 0.3346], ["Ho", 0.0036, 0.6892, 0.6821], ["Ho", 0.745, 0.0592, 0.0834], ["O", 0.8126, 0.154, 0.4977], ["Al", 0.8146, 0.3251, 0.8216], ["Al", 0.0269, 0.221, 0.1953], ["Al", 0.2057, 0.8355, 0.7122], ["N", 0.95, 0.7217, 0.8955], ["O", 0.1488, 0.3146, 0.1897], ["O", 0.267, 0.4915, 0.4933], ["Ho", 0.8968, 0.7646, 0.1001], ["O", 0.4454, 0.0034, 0.4698], ["O", 0.422, 0.7019, 0.554], ["Al", 0.1718, 0.8679, 0.0081], ["Ho", 0.9431, 0.1345, 0.9], ["Al", 0.8381, 0.7892, 0.5196], ["Ho", 0.48, 0.5559, 0.9257], ["O", 0.8341, 0.5756, 0.0437], ["N", 0.2892, 0.6825, 0.2838], ["O", 0.4633, 0.3662, 0.6209], ["Ho", 0.0992, 0.4275, 0.5188], ["O", 0.3599, 0.3312, 0.335], ["N", 0.3393, 0.9027, 0.6819], ["N", 0.7111, 0.7202, 0.1913], ["O", 0.6083, 0.9386, 0.138], ["O", 0.7116, 0.3788, 0.7235], ["O", 0.0999, 0.2362, 0.9325], ["N", 0.3997, 0.0689, 0.2435], ["Al", 0.5705, 0.4038, 0.725], ["Al", 0.4633, 0.9719, 0.7689], ["Al", 0.0864, 0.0136, 0.1404], ["Ho", 0.7937, 0.2892, 0.3612], ["N", 0.075, 0.8556, 0.1428], ["O", 0.0234, 0.5042, 0.6665], ["O", 0.7759, 0.2286, 0.944], ["O", 0.1583, 0.3034, 0.6482], ["N", 0.0187, 0.0892, 0.5844], ["N", 0.9199, 0.2542, 0.7439], ["O", 0.8939, 0.9166, 0.4447], ["Al", 0.9813, 0.9611, 0.6654], ["Al", 0.0046, 0.6463, 0.3719], ["O", 0.5405, 0.5497, 0.7282], ["O", 0.3819, 0.6779, 0.8134], ["Al", 0.4217, 0.773, 0.6967], ["Ho", 0.6266, 0.3145, 0.0119], ["Ho", 0.5097, 0.3805, 0.4261], ["Ho", 0.6054, 0.841, 0.957], ["Ho", 0.3455, 0.5407, 0.6562], ["Ho", 0.8413, 0.4782, 0.5924], ["O", 0.2425, 0.9164, 0.3333], ["O", 0.6143, 0.2595, 0.3503]]}, "run_times": ["r²SCAN and HSE06 on the channel's crystal in our DFT code (4 atoms): 11 s on 16 vCPUs (Intel Xeon).", "melt, quench and vibrations of the glass with PET-MAD, 6 runs (115 atoms): 997 to 1,130 s each on 4 vCPUs (Intel Xeon).", "r²SCAN relaxation of the glass in our DFT code, 6 runs (115 atoms): 181 to 377 s each on 16 vCPUs (AMD EPYC).", "levels of the glass in our DFT code, once with HSE06 and twice with dielectric-dependent PBE0, 6 runs (115 atoms): 211 to 402 s each on 16 vCPUs (AMD EPYC).", "melt and quench of the insulator on the channel with PET-MAD, 10 runs (291 atoms): 711 to 1,648 s each on 16 vCPUs (AMD EPYC, Intel Xeon).", "r²SCAN relaxation of the stack in our DFT code, 10 runs (381 atoms): 417 to 1,278 s each on 16 vCPUs (AMD EPYC, Intel Xeon)."]}